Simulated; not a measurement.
{"formula": "K2Ti6O13", "space_group": "C2/m", "property": "electric field gradients and quadrupole couplings", "method": {"name": "r²SCAN", "program": "dft", "known_error": "In our tests on 74 crystals, 83 quadrupole couplings of various elements lay typically 10% from the measured ones, and within 25% four times in five, though small ones can be far off."}, "notes": ["The gradients are for atoms at rest. Vzz is the tensor's principal value of largest size. A coupling is the size of eQVzz/h, for the isotope's tabulated quadrupole moment Q (Stone, IAEA, INDC(NDS)-0833, 2021). A site's number counts its element's sites in the structure's order.", "The remaining notes are on the crystal's structure and ground state.", "In a wide-gap oxide of Ti, V, Nb, Ta, Mo or W, the gap in r²SCAN is typically 0 to 15% below the measured edge of absorption, by our tests."], "caution": "Some of these results are doubtful; see the notes after them.", "values": {"sites": {"K": {"Vzz_1e21_V_per_m2": 2.21, "asymmetry": 0.34, "isotope": "39K", "quadrupole_coupling_size_MHz": 3.22, "highest_NQR_line_MHz": 1.64}, "Ti1": {"Vzz_1e21_V_per_m2": 1.86, "asymmetry": 0.47, "Vzz_axis": "towards a neighbouring O", "isotope": "49Ti", "quadrupole_coupling_size_MHz": 11.1, "highest_NQR_line_MHz": 2.32}, "Ti2": {"Vzz_1e21_V_per_m2": -5.35, "asymmetry": 0.55, "Vzz_axis": "at 23° to its shortest bond (to O)", "isotope": "49Ti", "quadrupole_coupling_size_MHz": 31.9, "highest_NQR_line_MHz": 6.63}, "Ti3": {"Vzz_1e21_V_per_m2": -1.87, "asymmetry": 0.75, "Vzz_axis": "at 26° to its shortest bond (to O)", "isotope": "49Ti", "quadrupole_coupling_size_MHz": 11.2, "highest_NQR_line_MHz": 2.25}, "O1": {"Vzz_1e21_V_per_m2": -1.63, "asymmetry": 0.26, "isotope": "17O", "quadrupole_coupling_size_MHz": 1.01, "highest_NQR_line_MHz": 0.299}, "O2": {"Vzz_1e21_V_per_m2": 1.13, "asymmetry": 0.83, "isotope": "17O", "quadrupole_coupling_size_MHz": 0.698, "highest_NQR_line_MHz": 0.19}, "O3": {"Vzz_1e21_V_per_m2": -1.52, "asymmetry": 0.29, "isotope": "17O", "quadrupole_coupling_size_MHz": 0.94, "highest_NQR_line_MHz": 0.277}, "O4": {"Vzz_1e21_V_per_m2": 1.13, "asymmetry": 0.21, "isotope": "17O", "quadrupole_coupling_size_MHz": 0.698, "highest_NQR_line_MHz": 0.208}, "O5": {"Vzz_1e21_V_per_m2": 1.65, "asymmetry": 0.86, "isotope": "17O", "quadrupole_coupling_size_MHz": 1.02, "highest_NQR_line_MHz": 0.277}, "O6": {"Vzz_1e21_V_per_m2": 2.42, "asymmetry": 0.17, "isotope": "17O", "quadrupole_coupling_size_MHz": 1.5, "highest_NQR_line_MHz": 0.448}, "O7": {"Vzz_1e21_V_per_m2": -3.53, "asymmetry": 0.55, "isotope": "17O", "quadrupole_coupling_size_MHz": 2.18, "highest_NQR_line_MHz": 0.623}}}, "structure": {"cell": {"a": 15.625, "b": 3.787, "c": 9.138, "beta": 99.81}, "sites": [["K", "4i", 0.4545, 0, 0.2448], ["Ti", "4i", 0.1146, 0, 0.0965], ["Ti", "4i", 0.1709, 0, 0.4376], ["Ti", "4i", 0.2319, 0, 0.7761], ["O", "2a", 0, 0, 0], ["O", "4i", 0.0779, 0, 0.2908], ["O", "4i", 0.1346, 0, 0.6159], ["O", "4i", 0.1669, 0, 0.9157], ["O", "4i", 0.2392, 0, 0.2406], ["O", "4i", 0.2965, 0, 0.5716], ["O", "4i", 0.3581, 0, 0.887]], "relaxed_in": "r²SCAN", "starting_structure": "a measured one from the Crystallography Open Database"}, "ground_state": {"method": "r²SCAN", "program": "dft", "energy_above_hull_meV_per_atom": 0, "magnetic_order": "none"}, "notes_on_the_results": {"notes": ["Where the asymmetry is near 1, Vzz's sign and axis say little."]}, "run_times": {"this_property": ["r²SCAN single point with electric field gradients (21 atoms, 150 k-points): 12 s on 16 vCPUs (AMD EPYC)."]}}